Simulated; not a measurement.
{"formula": "C5H9N3O2", "space_group": "P2_1/c", "property": "effective masses", "method": {"name": "r²SCAN+rVV10 without spin–orbit coupling or phonons, as the bare bands' conductivity masses, averaged over each edge's carriers at 300 K", "program": "The DFT code and BoltzTraP2 26.3.1"}, "notes": ["A carrier's mass is the harmonic mean over directions.", "The distance to the next band is the least at one k-point, among the states within 0.1 eV of the edge.", "A density-of-states mass gives the effective density of states at 300 K, and can lie under the conductivity mass where a band isn't parabolic.", "Values are capped at 50 mₑ. A heavier mass is only rough, and the interpolation's noise can make it far too light.", "Coordinates of k are in the reciprocal axes of the conventional cell.", "The remaining notes are on the crystal's structure and ground state.", "In a crystal of molecules, the gap in r²SCAN+rVV10 was typically 35 to 45% narrower than by G₀W₀ in our tests."], "caution": "Some of these results are doubtful; see the notes after them.", "values": {"electron_mass_mₑ": 2.2, "electron_masses_by_direction_mₑ": {"along a": 1.0, "along b": 3.1, "normal to the ab plane": 33}, "electron_density_of_states_mass_mₑ": 3.5, "effective_density_of_conduction_states_at_300_K_per_cm3": 1.6e+20, "conduction_bottom_at": "Γ", "distance_to_the_next_conduction_band_eV": 0.0, "hole_mass_mₑ": 44, "hole_masses_by_direction_mₑ": {"along a": 22, "normal to the ab plane": "over 50", "along b": "over 50"}, "hole_density_of_states_mass_mₑ": 26, "effective_density_of_valence_states_at_300_K_per_cm3": 3.3e+21, "valence_top_at": "near k = (0.4, 0, −0.11)", "distance_to_the_next_valence_band_eV": 0.0}, "structure": {"cell": {"a": 7.269, "b": 7.69, "c": 11.648, "beta": 93.97}, "sites": [["C", "4e", 0.156, 0.0903, 0.4326], ["C", "4e", 0.2198, 0.7055, 0.8564], ["C", "4e", 0.2221, 0.1394, 0.0419], ["C", "4e", 0.3329, 0.5903, 0.0489], ["C", "4e", 0.3264, 0.0834, 0.7258], ["H", "4e", 0.0762, 0.7236, 0.8261], ["H", "4e", 0.128, 0.0846, 0.9746], ["H", "4e", 0.2745, 0.6757, 0.3962], ["H", "4e", 0.191, 0.0515, 0.7553], ["H", "4e", 0.1858, 0.0903, 0.1252], ["H", "4e", 0.2985, 0.673, 0.7828], ["H", "4e", 0.3639, 0.1038, 0.0263], ["H", "4e", 0.3666, 0.2137, 0.7535], ["H", "4e", 0.43, 0.5072, 0.2617], ["O", "4e", 0.0647, 0.1473, 0.349], ["O", "4e", 0.411, 0.7207, 0.0873], ["N", "4e", 0.1976, 0.1734, 0.536], ["N", "4e", 0.2359, 0.572, 0.9434], ["N", "4e", 0.3254, 0.0693, 0.6017]], "relaxed_in": "r²SCAN+rVV10", "starting_structure": "a measured one from the Crystallography Open Database"}, "ground_state": {"method": "r²SCAN+rVV10", "program": "dft", "energy_above_hull_meV_per_atom": 194, "magnetic_order": "none"}, "notes_on_the_results": {"notes": ["Holes, whose edge lies at a point near k = (0.4, 0, −0.11): 22.0 mₑ along a, 89 normal to the ab plane and 89 along b, with a harmonic mean of 44.1. Their density-of-states mass, with all bands and valleys, is 25.8 mₑ. At the edge's own wavevector, the next band lies 0.02 eV lower. Among the states within 0.1 eV of the edge, that vertical distance falls to zero.", "HSE06 puts the valence top at zone-boundary point k = (0.5, 0.5, −0.5), so the holes' masses may differ from these.", "The remaining notes are on the crystal's structure and ground state.", "Its volume ends 9% smaller than in the measured structure from which it began. The calculation leaves out thermal and zero-point expansion.", "Learned potentials relaxed some other structures of this formula and put them higher, and DFT didn't calculate them, so one may still be lower."], "on_the_method": {"known_error": "We have no test on crystals of molecules or on bands as narrow as its holes', whose masses depend strongly on the functional, and whose real carriers often hop as small polarons."}}, "run_times": {"this_property": ["r²SCAN+rVV10 single point with band energies, 5 runs (76 atoms, 18 k-points): from 24 s (bands at 32 k-points) to 2.5 min (bands at 320 k-points) on 16 vCPUs, summing to 5.6 min.", "BoltzTraP2, band interpolation and Boltzmann transport (76 atoms, 8 bands, 465 irreducible k-points): 6 s on 4 vCPUs (AMD EPYC).", "Together these used 90 vCPU-minutes."]}}